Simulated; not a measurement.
{"material": "amorphous Sn₆₃In₃₇ oxide", "nominal_atomic_percent": {"In": 13.14, "O": 64.48, "Sn": 22.38}, "how_its_cells_were_made": "The learned potential PET-MAD-S 1.6 cooled 6 melts of about 101 atoms (starting temperature 3400 to 4100 K) at 74 to 91 K/ps, with its pressure corrected to DFT's, to 45% of their starting temperature, and then to 300 K in a few ps. VASP, in r²SCAN+rVV10 without spin, then relaxed each glass's atoms and volume at 0 K. Springs kept the hot anions from pairing. So fast a quench leaves more disorder than a real glass has, and the composition may really crystallise or unmix.", "cell": "Number 4 of 6. One cell's values scatter about the glass's.", "atoms_in_the_cell": {"In": 12, "O": 62, "Sn": 22}, "structure": {"method": "A learned potential's quench, last relaxed in r²SCAN+rVV10 by our DFT code.", "cubic_cell_side_angstrom": 10.748, "positions_angstrom": {"In": [[3.48, 10.44, 9.55], [7.36, 0.53, 10.69], [4.29, 1.74, 1.52], [8.41, 0.23, 5.07], [1.89, 6.55, 4.5], [7.05, 5.32, 6.22], [8.98, 8.03, 7.36], [6.7, 7.29, 9.44], [9.97, 1.56, 1.95], [9.5, 4.92, 8.95], [6.68, 8.25, 4.81], [9.76, 4.18, 4.86]], "O": [[5.37, 4.07, 5.94], [9.7, 5.57, 3.21], [7.29, 9.72, 1.3], [8.31, 9.21, 3.84], [2.34, 10.65, 4.86], [2.79, 3.06, 2.73], [3.33, 6.49, 0.46], [5.33, 2.73, 3.14], [10.44, 5.22, 0.37], [8.33, 1.39, 3.35], [5.61, 6.86, 5.93], [2.89, 8.74, 8.37], [4.97, 4.5, 0.09], [6.79, 5.02, 2.1], [0.64, 8.16, 10.5], [2.3, 6.12, 8.06], [8.33, 6.89, 5.28], [0.27, 7.95, 4.72], [10.51, 0.01, 5.08], [9.45, 0.2, 0.42], [2.4, 8.51, 3.12], [2.8, 4.88, 5.38], [3.18, 3.52, 8.13], [7.75, 9.49, 6.49], [2.24, 4.19, 10.65], [4.93, 6.21, 8.6], [3.11, 7.97, 5.59], [7.75, 5.43, 10.32], [4.18, 5.65, 3.26], [0.28, 3.21, 3.4], [0.05, 9.28, 7.53], [10.64, 8.74, 2.18], [8.7, 4.06, 7.02], [5.83, 7.5, 0.57], [7.75, 3.95, 4.59], [5.34, 9.78, 5.53], [0.46, 3.66, 8.47], [5.23, 8.25, 3.16], [0.98, 0.66, 2.75], [3.13, 1.53, 10.57], [4.47, 10.73, 2.69], [3.28, 9.19, 0.61], [7.33, 0.59, 8.68], [9.3, 1.22, 6.85], [6.09, 3.21, 8.41], [4.41, 0.69, 7.83], [1.5, 6.09, 2.42], [0.36, 5.37, 5.81], [8.74, 3.35, 1.63], [3.59, 2.27, 5.26], [5.27, 10.71, 10.67], [5.54, 8.77, 8.27], [10.37, 6.67, 8.19], [0.52, 2.54, 0.67], [7.73, 6.41, 7.89], [8.49, 2.97, 9.56], [1.46, 0.8, 8.61], [1.01, 2.36, 6.03], [8.44, 8.52, 9.61], [6.6, 1.48, 6.3], [8.52, 7.34, 1.72], [6.42, 2.23, 0.86]], "Sn": [[7.92, 2.31, 7.72], [1.81, 1.9, 4.18], [7.24, 3.04, 2.9], [3.88, 9.47, 4.23], [5.07, 5.97, 1.57], [4.22, 7.54, 7.22], [1.59, 2.49, 9.73], [0.82, 9.68, 3.78], [5.28, 9.32, 1.38], [4.7, 2.51, 7.02], [1.95, 7.79, 1.23], [8.75, 5.38, 1.41], [3.49, 5.25, 9.55], [0.39, 0.5, 6.96], [9.17, 8.96, 0.67], [6.12, 10.43, 7.33], [1.09, 4.26, 1.64], [9.39, 7.5, 3.63], [1.61, 4.29, 6.92], [1.11, 7.87, 8.57], [6.72, 3.69, 10.26], [4.21, 3.95, 4.27]]}}, "density": {"method": "The volume that VASP's r²SCAN+rVV10 gave after the learned potential's quench.", "known_error": "It was 4% from the measured density (root mean square) in 45 oxide glasses and dense films.", "g_per_cm3": 6.66}, "thermal_conductivity": {"method": "Calculated by the harmonic theory of Allen and Feldman, in r²SCAN+rVV10 without spin, by our plane-wave PAW DFT code. That relaxed the cell's atoms again at its volume, to 0.003 eV/Å, and found its force constants by perturbation theory, at 500 eV and Γ. They were interpolated to 4×4×4 wavevectors, with the long-ranged forces of the Born charges. A mode's diffusivity sums its couplings to the others by the heat flux, and we gave that sum's delta function a Gaussian's standard deviation of 1.1 meV, which is four spacings of the lower half of the modes. The modes have Bose–Einstein statistics, and the structure is frozen at every temperature. Anharmonicity, the long free paths of sound waves, any electrons' heat and a film's interfaces are left out.", "known_error": "It usually reads low, and it failed its check on films. For about 55 bulk oxide glasses at room temperature, it gave a median 0.8 of the measured value, and 0.65 to 1.1 for eight in ten. About a quarter of those were measured as diffusivities, which we multiplied by our own heat capacities. For 19 oxide and nitride films the median was 0.8 too, but that range was 0.5 to 1.6, and it predicted the changes between one laboratory's films no better than assuming none. In–Zn and In–Ga–Zn oxides read 0.45 to 0.75, and no oxide of Hf or Zr could be checked. Other temperatures are nearly unchecked, and the cold values can be much lower still, as Si₃N₄'s was at 100 K.", "at_300_k_w_per_m_k": 0.804, "along_x_y_and_z_at_300_k_w_per_m_k": [0.836, 0.785, 0.792], "by_temperature_w_per_m_k": {"100 K": 0.444, "150 K": 0.585, "200 K": 0.684, "250 K": 0.755, "300 K": 0.804, "400 K": 0.865, "500 K": 0.899, "600 K": 0.919}}, "dielectric_response": {"method": "Perturbation theory in r²SCAN+rVV10 by our DFT code, on a shifted 2×2×2 mesh, with the ions' part from the harmonic modes at Γ. One soft mode can dominate that part in a cell.", "known_error": "These weren't themselves checked against measurements. In 356 oxide cells both constants were a median 2% above those of a method in VASP, whose static constant erred by about 25% against measured oxides. That one was 1.6 to 1.8 times too high for five of nine films with much La or Zr, and only 0.4 to 0.6 of the four highest measured constants, those of Nb₂O₅, SrTa₂O₆, LaLuO₃ and a bismuth borate.", "electronic_dielectric_constant": 4.3, "static_dielectric_constant": 16.4, "mean_born_charges_e": {"In": 3.4, "O": -2.1, "Sn": 4.05}}, "run_times": ["r²SCAN+rVV10 relaxation, perturbation theory with a field and Allen–Feldman sums in our DFT code (96 atoms): 551 s on 16 vCPUs (AMD EPYC)."]}